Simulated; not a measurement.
{"formula": "HfCr5P3", "space_group": "P2_1/m", "property": "electric field gradients and quadrupole couplings", "method": {"name": "r²SCAN", "program": "dft", "known_error": "In our tests on 74 crystals, none a known magnet or with a U, 83 quadrupole couplings lay typically 10% from the measured ones, but small ones can be far off, and in four salts with nearly degenerate d orbitals Fe's Mössbauer splittings were mostly 1.6 to 3 times too large."}, "notes": ["The gradients are for atoms at rest. Vzz is the tensor's principal value of largest size. A coupling is the size of eQVzz/h, for the isotope's tabulated quadrupole moment Q (Stone, IAEA, INDC(NDS)-0833, 2021). A site's number counts its element's sites in the structure's order.", "Spin–orbit coupling is left out, which can move the gradients at and beside Hf. In our tests it moved some heavy elements' by next to nothing, and Bi's in Bi₂Se₃ by over half.", "The gradients are those of the magnetic state, whose order, uneven filling of the orbitals or slight distortion can give a site a gradient or an asymmetry that the structure's symmetry forbids. Where it makes a site's atoms differ, the largest is given. An NQR line leaves out the hyperfine field of that order, which would split it.", "The remaining notes are on the crystal's structure and ground state.", "r²SCAN puts the magnetic metals Cr, Fe and Co too low in energy beside many of their compounds, so one that has been made can seem unstable, most of all where that element is among its competing phases.", "r²SCAN can give a metal moments that are too large, or that the real one lacks, and can choose the wrong order.", "r²SCAN's large moments on Cr made several metals' volumes over 5% too large in our tests."], "caution": "Some of these results are doubtful; see the notes after them.", "values": {"sites": {"Hf": {"Vzz_1e21_V_per_m2": -11.5, "asymmetry": 0.15, "isotope": "177Hf", "quadrupole_coupling_size_MHz": 939, "highest_NQR_line_MHz": 201}, "Cr1": {"Vzz_1e21_V_per_m2": -1.33, "asymmetry": 0.87, "Vzz_axis": "at 61° to its shortest bond (to P)", "isotope": "53Cr", "quadrupole_coupling_size_MHz": 4.81, "highest_NQR_line_MHz": 2.69}, "Cr2": {"Vzz_1e21_V_per_m2": 3.57, "asymmetry": 0.29, "Vzz_axis": "at 52° to its shortest bond (to P)", "isotope": "53Cr", "quadrupole_coupling_size_MHz": 12.9, "highest_NQR_line_MHz": 6.56}, "Cr3": {"Vzz_1e21_V_per_m2": -1.28, "asymmetry": 0.46, "Vzz_axis": "at 57° to its shortest bond (to P)", "isotope": "53Cr", "quadrupole_coupling_size_MHz": 4.65, "highest_NQR_line_MHz": 2.41}, "Cr4": {"Vzz_1e21_V_per_m2": -3.25, "asymmetry": 0.01, "Vzz_axis": "towards a neighbouring P", "isotope": "53Cr", "quadrupole_coupling_size_MHz": 11.8, "highest_NQR_line_MHz": 5.9}, "Cr5": {"Vzz_1e21_V_per_m2": 4.65, "asymmetry": 0.35, "Vzz_axis": "at 54° to its shortest bond (to P)", "isotope": "53Cr", "quadrupole_coupling_size_MHz": 16.9, "highest_NQR_line_MHz": 8.6}, "P1": {"Vzz_1e21_V_per_m2": -1.89, "asymmetry": 0.49}, "P2": {"Vzz_1e21_V_per_m2": -2.3, "asymmetry": 0.18}, "P3": {"Vzz_1e21_V_per_m2": 2.04, "asymmetry": 0.01}}}, "structure": {"cell": {"a": 7.163, "b": 3.618, "c": 9.405, "beta": 100.79}, "sites": [["Hf", "2e", 0.1931, 0.25, 0.2783], ["Cr", "2e", 0.0824, 0.25, 0.5836], ["Cr", "2e", 0.3753, 0.25, 0.0053], ["Cr", "2e", 0.4584, 0.25, 0.5812], ["Cr", "2e", 0.6863, 0.25, 0.2273], ["Cr", "2e", 0.8724, 0.25, 0.9943], ["P", "2e", 0.0893, 0.25, 0.8318], ["P", "2e", 0.5731, 0.25, 0.8279], ["P", "2e", 0.7499, 0.25, 0.4963]], "relaxed_in": "r²SCAN", "starting_structure": "a guess, made by putting other elements into another crystal's structure, and relaxing or resizing it with learned potentials"}, "ground_state": {"method": "r²SCAN", "program": "dft", "energy_above_hull_meV_per_atom": 20, "magnetic_order": "antiferromagnetic", "kind_of_order_is_decided_in_this_method": false}, "notes_on_the_results": {"notes": ["By Löwdin's projections, Cr2's d orbitals hold 5.28 electrons, and dxy + dx²−y² − (dxz + dyz)/2 − dz² is +0.08, with z along the axis of Vzz; Cr4's d orbitals hold 5.12 electrons, and dxy + dx²−y² − (dxz + dyz)/2 − dz² is −0.07, with z along the axis of Vzz; Cr5's d orbitals hold 5.23 electrons, and dxy + dx²−y² − (dxz + dyz)/2 − dz² is +0.14, with z along the axis of Vzz. These counts move charge from anions to cations, so they compare only between sites with like neighbours, and to about 0.03 electron. A positive imbalance makes Vzz more positive, but uneven p orbitals, which aren't counted, often outweigh it.", "At Hf, P1, P2 and P3, a coarser mesh of k-points may change the gradient by up to a quarter, or by 0.04 × 10²¹ V/m² where it is small.", "Where the asymmetry is near 1, Vzz's sign and axis say little.", "The remaining notes are on the crystal's structure and ground state.", "The magnetic order is undecided, since the lowest states are too close to rank with confidence."]}, "run_times": {"this_property": ["r²SCAN single point with electric field gradients, 2 runs (18 atoms, spin-polarised): 3.2 min (360 k-points) and 6.8 min (810 k-points) on 16 vCPUs (AMD EPYC).", "r²SCAN single point (18 atoms, 360 k-points, spin-polarised): 4.2 min on 16 vCPUs (AMD EPYC).", "Together these used 3.8 vCPU-hours."]}}